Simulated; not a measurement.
{"formula": "AlTiN2", "space_group": "P4/mmm", "property": "vacancy", "of": {"defect": "Al vacancy", "charge": 0}, "method": {"name": "r²SCAN supercell, relaxed in a fixed cell", "program": "dft", "known_error": "In 25 pure metals the vacancy's energy was 0.3 eV from the measured one on average and up to 1.1 eV off; no alloy or metallic compound was checked, and of magnetic compounds only two oxides, whose O vacancies were 0.3 and 0.9 eV too high."}, "notes": ["It is in a supercell of 72 atoms that repeats every 9.3 Å."], "caution": "The crystal's structure or ground state is in some doubt; see the notes after the results.", "values": {"formation_energy_with_its_atom_put_in_its_element_eV": -0.83, "the_same_with_no_atom_moved_eV": 1.38, "element_as": "fcc Al (space group Fm-3m)", "change_of_net_moment_muB": 0.0}, "structure": {"cell": {"a": 2.927, "c": 4.204}, "sites": [["Al", "1a", 0, 0, 0], ["Ti", "1d", 0.5, 0.5, 0.5], ["N", "1b", 0, 0, 0.5], ["N", "1c", 0.5, 0.5, 0]], "relaxed_in": "r²SCAN", "starting_structure": "an ordered model of a disordered alloy, made by putting other elements into a structure from the Materials Project or the Crystallography Open Database and relaxing it with the learned potential PET-OMat"}, "ground_state": {"method": "r²SCAN", "program": "dft", "energy_above_hull_meV_per_atom": 267, "magnetic_order": "none"}, "notes_on_the_results": {"notes": ["Since its energy is below zero, the perfect crystal would give up some Al to the element.", "Relaxing moves the nearest atoms: 6 N by 0.15 Å outwards on average.", "A learned potential (PET-OMat) gave DFT its first guess, and found no other low minimum by pushing the atoms around this vacancy.", "The remaining notes are on the crystal's structure and ground state.", "Another structure of this formula, one from the Materials Project in space group R-3m, lies 50 meV per atom below the crystal."]}, "run_times": {"this_property": ["The learned potential PET-OMat, relaxations of a supercell with a vacancy (71 atoms, 1 defect position): 26 s on 16 vCPUs (AMD EPYC).", "r²SCAN relaxation in a fixed cell, 2 runs (3×3×3 k-mesh): 30 s (72 atoms, 5 steps) and 33 s (71 atoms, 4 steps) on 16 vCPUs (AMD EPYC).", "r²SCAN single point, 5 runs: from 11 s (4 atoms, 4,536 k-points) to 2.7 min (71 atoms, 252 k-points) on 16 vCPUs (AMD EPYC), summing to 4.7 min.", "r²SCAN single point (4 atoms, 486 k-points): 11 s on 4 vCPUs (AMD EPYC).", "Together these used 1.7 vCPU-hours.", "Its runs, timed or not, include those on the perfect crystal, but not any shared ones behind its element's energy."]}}